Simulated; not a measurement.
{"formula": "YGa2", "space_group": "P6/mmm", "property": "relaxed structure and ground state", "method": {"name": "BLYP", "program": "dft", "in_general": "The crystal is relaxed with density functional theory in a plane-wave PAW code, using BLYP, a GGA functional, with spin. DFT starts from a learned potential's guess (PET-MAD or PET-OMat) where that lies near the starting structure, and from the starting structure too where the guess goes far. A few collinear magnetic orders are tried wherever a moment survives, and the relaxation keeps the starting symmetry unless such an order lowers it. All this is at 0 K, for perfectly ordered crystals, without zero-point energy, spin–orbit coupling, a Hubbard U or long-range dispersion forces."}, "structure": {"cell": {"a": 4.266, "c": 4.22}, "sites": [["Y", "1a", 0, 0, 0], ["Ga", "2d", "1/3", "2/3", 0.5]], "relaxed_in": "BLYP", "starting_structure": "a measured one from the Crystallography Open Database", "before_relaxation": {"space_group": "P6/mmm", "cell": {"a": 4.217, "c": 4.111}, "sites": [["Y", "1a", 0, 0, 0], ["Ga", "2d", "1/3", "2/3", 0.5]]}}, "values": {"volume_Å3_per_atom": 22.17, "density_g_per_cm3": 5.7, "formation_energy_eV_per_atom": -0.585, "band_gap_eV": 0.0, "magnetic_order": "none"}, "measured": ["Measured at an unlisted temperature: a = 4.217 Å and c = 4.111 Å (Yatsenko et al., Journal of the Less-Common Metals 64, 185, 1979; COD 1523117). The relaxed volume is 5.0% larger."], "notes_on_the_results": {"notes": ["Relaxed YGa₂: space group P6/mmm, 3 atoms in the primitive cell, 22.17 Å³ per atom, 5.70 g/cm³", "Neighbours: Y has 12 Ga at 3.24 Å. Ga has 3 Ga at 2.46 Å and 6 Y at 3.24 Å.", "Formation energy: −0.585 eV per atom, from hcp Y (space group P6_3/mmc) and α-Ga (space group Cmce).", "Magnetism: no moments. No lower state came from starting with parallel spins.", "Band gap (BLYP): none, so it is a metal. The density of states at the Fermi level, averaged over about 0.1 eV, is 0.42 per eV per atom."]}, "run_times": {"this_calculation": ["BLYP single point, 4 runs (3 atoms): from 4 s (576 k-points, light settings) to 6 s (6×6×6 k-mesh, spin-polarised) on 4 vCPUs (Intel Xeon), summing to 20 s.", "BLYP relaxation, 2 runs (3 atoms, 5 steps): 6 s (9×9×9 k-mesh) and 13 s (16×16×16 k-mesh) on 4 vCPUs (Intel Xeon).", "BLYP single point with band energies (3 atoms, 810 k-points, bands at 278 k-points): 5 s on 4 vCPUs (Intel Xeon).", "Together these used 2.9 vCPU-minutes."]}}